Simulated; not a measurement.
{"material": "amorphous SiO₂/largely crystalline HfO₂ with an oxide layer of 75% Ce and 25% Al", "family": "dipole layers between amorphous silica and largely crystalline hafnia", "design": {"dopant": "Al", "codopant": "Ce", "share": 75}, "added_cations_1e14_per_cm2": {"Al": 1.81, "Ce": 5.44}, "method": "Learned potentials made this structure. NEP89 quenched the two films, and PET-MAD relaxed them, and then, with every mass set to 25 u, melted the middle of the stack at 5000 K, held it at 3200 K for 4.5 ps, cooled it to 1400 K in 9 ps and then to 100 K, and relaxed it. r²SCAN at 500 eV (PAW, Γ point, dipole correction) then relaxed it for up to 12 steps, towards 0.12 eV/Å. Atoms tagged 0 stayed where the potentials put them, and those tagged 2 moved as one body. The undoped stacks' and crystalline oxides' values were calculated beforehand in the DFT code, with the same PAW files. A threshold shift is the vacuum step of a blank, which is the same stack with a layer of HfO₂, less this stack's.", "check_against_measurements": "This method missed its check: for six elements, differences between mean shifts were 0.32 V off, where 0.25 was allowed and predicting no change gives 0.44. That supports a large change's direction, and not its size. The other quantities are unchecked. Measured with Al alone, in other stacks: +40 mV for each 10¹⁴/cm² (Suarez-Segovia et al., IEEE Electron Device Letters), and +0.12 V for 0.56 nm of its oxide (Zheng et al., IEEE Transactions on Electron Devices, 2022). No measured shift was compared for Ce.", "limits": "There is no silicon channel, gate metal or fixed charge, and the layer was put at the interface by hand. The potentials have no explicit long-range electrostatics. PET-MAD's energies favour large dipoles more than r²SCAN's do, so it probably exaggerates differences between layers. The slab's free faces can set its gap. The melt's height is fixed by an assumed volume for each oxide, which the added thickness mostly repeats.", "note": "This is one small glass. Its step scatters from glass to glass by 0.6 to 1.2 V, depending on the layer, so only the mean of many is a prediction. A state's shares are as the DFT code divides it among the atoms, and another division would give other shares.", "zero_of_the_shifts": "The blank only adds HfO₂ to HfO₂, which should shift nothing, yet its vacuum step lies 0.26 ± 0.05 V from that of the stack with no layer, for an unknown cause. So the zero of these shifts is unsure by about that much, and those from the blank were mostly more negative than the measured ones.", "threshold_shift_of_all_cells_V": {"mean": -0.369, "standard_error": 0.062, "cells": 121, "mean_from_the_stack_with_no_layer": -0.102}, "r2SCAN": {"vacuum_step_hafnia_less_silica_eV": -1.788, "slab_gap_eV": 0.834, "highest_filled_state_shares": {"O": 0.96, "Si": 0.0, "Hf": 0.04, "Ce": 0.0, "Al": 0.0}, "lowest_empty_state_shares": {"O": 0.03, "Si": 0.0, "Hf": 0.0, "Ce": 0.97, "Al": 0.0}, "threshold_shift_V": 0.698, "largest_force_left_eV_per_angstrom": 0.087, "dopants": {"Al": {"effective_coordination_number": 3.97, "oxygen_bond_angstrom": 1.755, "share_of_its_oxygens_on_Si": 0.12, "share_of_its_oxygens_on_Hf": 0.88}, "Ce": {"effective_coordination_number": 5.01, "oxygen_bond_angstrom": 2.224, "share_of_its_oxygens_on_Si": 0.41, "share_of_its_oxygens_on_Hf": 0.59}}, "Si_O_Si_bridges": 41, "oxygens_on_one_Si": 14, "O_O_bonds": 0}, "structure_from_the_learned_potentials": {"cell_angstrom": [10.5, 10.5, 29.0], "elements": "O O O Si O O Si Si O O O O O O Si O O Si Si O O O Si O O Si Si Si Si O O O Si Si O O O O O O O O O Si O Si O O O O O O Si Si Si O Si O Si O Si O O Si O Si Si O O O O O O O Hf Hf O O O Hf O O O Hf O Hf Hf O O O O Hf O Hf O O Hf O Hf O Hf O O Hf O Hf O O O O O O Hf O O O O Hf Hf Hf O O O O O Hf O Hf O O O Hf Hf Hf O O Hf O Hf O O O O O Ce Al O O O O O O O O O O Ce Ce O Ce Ce O Al Ce O O O", "tags": "01010100010011000111100111110000001010000111001100110011100000001111001121211112211112222111111121111222212212222111221122211112121121122122112111111111111111111111111", "positions_angstrom": [[1.491, 1.993, 8.72], [1.757, 4.404, 9.771], [9.067, 2.102, 5.215], [4.637, 9.121, 11.869], [9.126, 8.83, 7.372], [0.931, 5.918, 11.694], [10.117, 4.784, 8.096], [3.852, 3.66, 6.384], [1.049, 8.034, 7.439], [4.485, 8.539, 10.357], [8.272, 7.332, 5.372], [5.706, 0.946, 7.942], [7.437, 2.321, 9.422], [0.246, 10.209, 8.787], [5.2, 6.271, 6.998], [8.322, 10.027, 5.177], [3.523, 3.583, 7.944], [0.611, 0.993, 9.666], [2.158, 5.681, 10.709], [7.355, 4.72, 13.663], [8.012, 8.027, 11.282], [2.605, 4.09, 5.471], [10.39, 8.672, 8.375], [1.342, 0.577, 11.024], [7.6, 9.418, 16.314], [8.738, 3.042, 10.1], [7.507, 9.541, 11.205], [6.969, 3.535, 12.689], [1.323, 4.971, 5.846], [8.034, 4.657, 5.568], [4.728, 7.453, 5.992], [4.507, 6.543, 8.446], [7.152, 0.854, 8.693], [3.943, 8.838, 6.288], [1.86, 4.492, 14.484], [4.949, 4.838, 6.294], [9.468, 4.443, 9.591], [9.481, 3.463, 7.392], [6.614, 1.457, 5.496], [8.233, 0.871, 7.474], [0.058, 4.29, 5.106], [7.227, 10.107, 9.69], [3.461, 5.124, 11.535], [3.727, 7.799, 9.123], [1.112, 4.947, 7.474], [1.286, 8.006, 5.826], [9.85, 1.884, 10.176], [3.599, 2.72, 10.373], [4.82, 10.1, 5.861], [6.773, 6.34, 7.259], [6.922, 2.096, 13.502], [10.208, 7.783, 9.674], [9.26, 3.594, 5.775], [5.319, 1.043, 6.351], [2.58, 3.137, 9.167], [3.837, 10.498, 12.14], [3.994, 3.602, 11.674], [9.29, 6.03, 7.457], [9.034, 8.709, 5.748], [0.013, 8.662, 5.098], [8.076, 6.075, 6.375], [2.578, 8.879, 5.438], [1.52, 6.485, 5.349], [8.101, 0.973, 5.851], [6.16, 9.61, 12.105], [3.861, 8.24, 14.621], [2.02, 3.001, 13.984], [2.403, 1.835, 15.122], [3.565, 8.89, 7.867], [4.25, 2.17, 5.955], [3.328, 2.821, 12.972], [8.59, 0.035, 11.882], [6.968, 5.402, 23.195], [7.39, 4.131, 20.088], [4.255, 5.64, 23.295], [6.534, 7.668, 16.886], [1.947, 3.516, 19.784], [9.181, 1.435, 15.576], [9.731, 4.509, 15.478], [4.372, 1.737, 23.335], [8.279, 0.288, 23.337], [9.811, 4.515, 18.417], [8.156, 7.346, 18.624], [9.46, 8.413, 19.701], [3.472, 2.342, 17.741], [7.037, 7.33, 22.509], [1.473, 3.596, 21.726], [5.334, 7.352, 23.728], [0.053, 3.52, 23.314], [10.473, 7.906, 16.038], [9.71, 6.507, 13.849], [2.047, 1.166, 16.995], [3.096, 10.1, 17.754], [6.971, 0.246, 17.949], [8.468, 1.27, 20.951], [5.92, 5.986, 18.194], [9.63, 9.11, 23.13], [4.809, 3.65, 19.61], [4.239, 5.934, 19.48], [3.633, 7.812, 18.855], [9.84, 1.135, 19.415], [8.096, 8.088, 23.902], [8.382, 6.213, 21.364], [9.246, 5.139, 22.889], [5.763, 1.986, 21.902], [7.953, 5.317, 18.681], [2.786, 2.146, 22.253], [4.966, 5.427, 21.48], [0.442, 2.103, 17.848], [2.401, 5.052, 22.732], [3.05, 0.029, 23.494], [8.555, 9.043, 21.42], [6.457, 3.908, 21.747], [7.716, 6.467, 15.941], [3.309, 9.271, 21.208], [5.046, 7.744, 15.592], [10.329, 6.799, 23.375], [4.245, 8.966, 22.964], [0.808, 6.09, 15.086], [9.578, 9.656, 15.869], [4.703, 3.687, 23.81], [5.563, 0.047, 23.455], [8.091, 3.327, 22.793], [8.311, 1.827, 18.224], [5.766, 9.105, 18.138], [1.197, 5.263, 18.906], [3.106, 0.94, 20.053], [9.457, 1.832, 22.672], [8.85, 9.946, 18.57], [0.278, 0.382, 23.282], [2.443, 6.076, 20.403], [9.278, 3.053, 16.856], [6.899, 0.147, 21.829], [4.244, 9.743, 19.435], [0.445, 10.057, 19.95], [2.949, 7.38, 23.19], [1.759, 0.25, 21.761], [2.478, 7.463, 15.083], [1.365, 6.857, 21.983], [5.87, 8.801, 21.562], [0.392, 1.877, 21.145], [0.176, 5.146, 21.253], [0.907, 8.826, 22.098], [0.532, 7.272, 19.267], [1.853, 10.428, 12.948], [3.426, 2.569, 19.496], [3.236, 5.09, 18.069], [8.263, 3.332, 11.66], [1.322, 8.598, 12.384], [7.472, 4.016, 17.154], [2.481, 7.029, 9.84], [1.191, 5.977, 17.034], [3.601, 9.866, 14.808], [0.738, 2.285, 13.276], [5.588, 3.676, 11.881], [6.033, 0.379, 19.794], [5.215, 3.707, 17.236], [9.187, 1.433, 13.326], [0.711, 10.144, 16.904], [5.016, 1.32, 14.649], [1.861, 8.2, 17.395], [10.125, 10.03, 14.011], [8.462, 5.542, 14.699], [10.039, 7.54, 11.8], [5.876, 1.342, 16.641], [4.212, 8.037, 13.026], [4.838, 3.288, 15.234]]}, "structure_after_r2SCAN": {"cell_angstrom": [10.5, 10.5, 29.0], "elements": "O O O Si O O Si Si O O O O O O Si O O Si Si O O O Si O O Si Si Si Si O O O Si Si O O O O O O O O O Si O Si O O O O O O Si Si Si O Si O Si O Si O O Si O Si Si O O O O O O O Hf Hf O O O Hf O O O Hf O Hf Hf O O O O Hf O Hf O O Hf O Hf O Hf O O Hf O Hf O O O O O O Hf O O O O Hf Hf Hf O O O O O Hf O Hf O O O Hf Hf Hf O O Hf O Hf O O O O O Ce Al O O O O O O O O O O Ce Ce O Ce Ce O Al Ce O O O", "tags": "01010100010011000111100111110000001010000111001100110011100000001111001121211112211112222111111121111222212212222111221122211112121121122122112111111111111111111111111", "positions_angstrom": [[1.491, 1.993, 8.72], [1.798, 4.424, 9.787], [9.067, 2.102, 5.215], [4.695, 9.169, 11.804], [9.126, 8.83, 7.372], [1.074, 5.889, 11.794], [10.117, 4.784, 8.096], [3.852, 3.66, 6.384], [1.049, 8.034, 7.439], [4.568, 8.576, 10.302], [8.272, 7.332, 5.372], [5.706, 0.946, 7.942], [7.457, 2.32, 9.431], [0.222, 10.198, 8.825], [5.2, 6.271, 6.998], [8.322, 10.027, 5.177], [3.523, 3.583, 7.944], [0.623, 0.989, 9.682], [2.243, 5.687, 10.726], [7.356, 4.808, 13.594], [8.093, 8.13, 11.352], [2.605, 4.09, 5.471], [10.39, 8.672, 8.375], [1.314, 0.52, 11.042], [7.688, 9.526, 16.162], [8.763, 3.045, 10.089], [7.55, 9.622, 11.227], [7.016, 3.579, 12.656], [1.323, 4.971, 5.846], [8.034, 4.657, 5.568], [4.728, 7.453, 5.992], [4.507, 6.543, 8.446], [7.152, 0.854, 8.693], [3.943, 8.838, 6.288], [1.974, 4.503, 14.467], [4.949, 4.838, 6.294], [9.489, 4.449, 9.595], [9.481, 3.463, 7.392], [6.614, 1.457, 5.496], [8.233, 0.871, 7.474], [0.058, 4.29, 5.106], [7.253, 10.115, 9.693], [3.594, 5.133, 11.468], [3.754, 7.813, 9.118], [1.112, 4.947, 7.474], [1.286, 8.006, 5.826], [9.881, 1.902, 10.196], [3.616, 2.698, 10.345], [4.82, 10.1, 5.861], [6.773, 6.34, 7.259], [7.0, 2.166, 13.505], [10.21, 7.708, 9.621], [9.26, 3.594, 5.775], [5.319, 1.043, 6.351], [2.581, 3.14, 9.161], [3.858, 10.518, 12.079], [4.078, 3.6, 11.603], [9.29, 6.03, 7.457], [9.034, 8.709, 5.748], [0.013, 8.662, 5.098], [8.076, 6.075, 6.375], [2.578, 8.879, 5.438], [1.52, 6.485, 5.349], [8.101, 0.973, 5.851], [6.195, 9.698, 12.11], [4.011, 8.233, 14.52], [2.147, 3.025, 13.939], [2.55, 1.839, 15.053], [3.565, 8.89, 7.867], [4.25, 2.17, 5.955], [3.447, 2.851, 12.931], [8.581, 0.174, 11.887], [7.07, 5.525, 23.038], [7.516, 4.224, 19.948], [4.358, 5.762, 23.138], [6.676, 7.78, 16.786], [2.075, 3.679, 19.621], [9.248, 1.541, 15.518], [9.794, 4.55, 15.32], [4.474, 1.86, 23.178], [8.382, 0.411, 23.18], [9.915, 4.636, 18.294], [8.284, 7.513, 18.506], [9.615, 8.59, 19.531], [3.611, 2.523, 17.569], [7.139, 7.453, 22.352], [1.576, 3.718, 21.569], [5.436, 7.475, 23.571], [0.156, 3.643, 23.157], [10.618, 8.002, 15.835], [9.736, 6.546, 13.741], [2.173, 1.272, 16.958], [3.27, 10.211, 17.598], [7.108, 0.362, 17.789], [8.576, 1.375, 20.805], [6.059, 6.122, 18.109], [9.732, 9.233, 22.973], [4.914, 3.825, 19.442], [4.346, 6.079, 19.354], [3.763, 7.96, 18.709], [9.947, 1.289, 19.289], [8.198, 8.211, 23.745], [8.485, 6.336, 21.207], [9.348, 5.262, 22.732], [5.865, 2.109, 21.745], [8.08, 5.474, 18.607], [2.888, 2.269, 22.096], [5.068, 5.55, 21.323], [0.543, 2.215, 17.732], [2.504, 5.175, 22.575], [3.152, 0.152, 23.337], [8.657, 9.166, 21.263], [6.56, 4.031, 21.59], [7.857, 6.555, 15.873], [3.416, 9.444, 21.051], [5.167, 7.71, 15.505], [10.431, 6.922, 23.218], [4.347, 9.089, 22.807], [0.886, 6.145, 14.916], [9.699, 9.739, 15.817], [4.805, 3.81, 23.652], [5.666, 0.17, 23.298], [8.193, 3.45, 22.636], [8.387, 1.964, 18.138], [5.905, 9.221, 18.013], [1.29, 5.413, 18.752], [3.194, 1.099, 19.822], [9.559, 1.954, 22.514], [9.066, 10.082, 18.294], [0.38, 0.505, 23.125], [2.551, 6.243, 20.24], [9.359, 3.175, 16.772], [7.002, 0.27, 21.672], [4.383, 9.888, 19.295], [0.564, 10.218, 19.817], [3.051, 7.503, 23.033], [1.861, 0.373, 21.604], [2.623, 7.471, 14.988], [1.468, 6.98, 21.826], [5.972, 8.924, 21.404], [0.494, 2.027, 20.984], [0.286, 5.278, 21.08], [1.01, 8.949, 21.941], [0.665, 7.439, 19.052], [1.906, 10.408, 12.974], [3.542, 2.735, 19.328], [3.355, 5.295, 17.897], [8.321, 3.366, 11.654], [1.337, 8.561, 12.554], [7.567, 4.152, 17.063], [2.519, 7.068, 9.89], [1.25, 6.056, 16.859], [3.781, 9.855, 14.745], [0.868, 2.326, 13.229], [5.673, 3.633, 11.786], [6.168, 0.512, 19.632], [5.322, 3.902, 17.103], [9.287, 1.556, 13.282], [0.922, 10.209, 16.718], [5.094, 1.387, 14.568], [2.083, 8.267, 17.178], [10.18, 10.176, 13.96], [8.51, 5.602, 14.61], [10.113, 7.495, 11.728], [5.978, 1.442, 16.507], [4.318, 8.034, 12.929], [4.944, 3.361, 15.108]]}, "run_times": ["melt and quench of 2 cells with the learned potential PET-MAD, 64 runs (167 atoms): 2,063 to 5,557 s each on 4 vCPUs (AMD EPYC, Intel Xeon).", "r²SCAN relaxation, 128 runs (167 atoms): 404 to 10,695 s each on 16 vCPUs (AMD EPYC, Intel Xeon).", "HSE06 single point, 3 runs (167 atoms): 471 to 1,102 s each on 16 vCPUs (AMD EPYC, Intel Xeon)."]}